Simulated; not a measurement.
{"formula": "Li", "space_group": "P6_3/mmc", "property": "plasma frequency and Fermi velocity", "method": {"name": "r²SCAN", "program": "The DFT code and BoltzTraP2 26.3.1", "known_error": "In our tests on 28 metals, its plasma frequencies missed the measured ones by 13% in the median and were mostly too high, most of all in the magnets Fe and FeSn, at 1.7 and 2.6 times the measured."}, "notes": ["BoltzTraP2 interpolated the bands from 336 irreducible k-points. The sums over the Fermi surface are at 300 K, without spin–orbit coupling. The plasma frequency is Drude's, unscreened. All electrons are taken to have one mean free path λ, which isn't calculated. Correlations that make electrons heavier are left out."], "structure": {"cell": {"a": 3.103, "c": 5.033}, "sites": [["Li", "2c", "1/3", "2/3", 0.25]], "relaxed_in": "r²SCAN", "starting_structure": "a calculated one from the Materials Project"}, "values": {"plasma_frequency_eV": 6.65, "rms_fermi_velocity_1e5_m_per_s": 8.78, "resistivity_times_mean_free_path_1e-16_ohm_m2": 10.1, "lowest_plasma_frequency_eV": 6.63, "highest_plasma_frequency_eV": 6.68, "resistivity_times_mean_free_path_along_best_axis_1e-16_ohm_m2": 9.97, "resistivity_times_mean_free_path_along_worst_axis_1e-16_ohm_m2": 10.3}, "measured": ["Measured on Li (Im-3m): plasma energy 6.4 eV (Drude fit to optical data).", "Measured on Li (Im-3m): plasma energy 6.4 eV (by fitting optical data)."], "ground_state": {"method": "r²SCAN", "program": "dft", "energy_above_hull_meV_per_atom": 0, "magnetic_order": "none"}, "notes_on_the_results": {"notes": ["The plasma frequency is 6.63 eV in the ab plane and 6.68 along c, with a root mean square of 6.65. On their own k-mesh, these sums have 0.46 states per eV and atom at the Fermi level.", "The resistivity times λ is 9.97 × 10⁻¹⁶ Ω m² in the ab plane and 10.3 along c, with a harmonic mean of 10.1."]}, "run_times": {"this_property": ["r²SCAN single point with band energies, 3 runs (2 atoms, 1,352 k-points): from 5 s (bands at 135 k-points) to 6 s (bands at 336 k-points) on 4 vCPUs (AMD EPYC), summing to 16 s.", "BoltzTraP2, band interpolation and Boltzmann transport, 2 runs (2 atoms, 2 bands): 8 s (135 irreducible k-points) and 9 s (336 irreducible k-points) on 4 vCPUs (AMD EPYC).", "Together these used 2.2 vCPU-minutes."]}}